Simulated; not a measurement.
{"formula": "Ni4GeSi3", "space_group": "Pm", "property": "relaxed structure and formation energy", "method": {"name": "r²SCAN", "program": "dft", "known_error": "On alloys and other crystals with few anions or none in our tests, it missed measured formation enthalpies by 0.05 eV per atom and volumes by 1.5% on average. Its competing phases and elements may have used one too. Put on one zero, their energies agreed within 0.13 meV per atom in nine of ten, but about one magnetic run in fifty ended in another state."}, "notes": ["A learned potential took the relaxation's first steps, and DFT finished it. No distortion of lower symmetry was looked for, except any that an order of spins or orbitals brings, so the crystal may be unstable against one.", "The hull is built from a list of measured and predicted phases of these elements, in the same method. Most of those were relaxed by a learned potential and then loosely by DFT, which in a few left the potential's cell as it was.", "In our tests the cohesive energies of 22 transition metals missed by 0.4 eV per atom on average, and a compound carries its elements' errors in proportion.", "The states at the Fermi level are averaged over about 0.1 eV.", "A label such as Ni1 counts that element's sites, in the structure's order.", "The formation energy is relative to ferromagnetic fcc Ni, diamond Ge and diamond Si.", "Our list of phases has no other structure of this formula, so none was compared."], "structure": {"cell": {"a": 5.172, "b": 3.357, "c": 5.644, "beta": 90.07}, "sites": [["Ni", "1a", 0, 0, 0], ["Ni", "1a", 0.4943, 0, 0.8825], ["Ni", "1b", 0.0183, 0.5, 0.3692], ["Ni", "1b", 0.5029, 0.5, 0.4931], ["Ge", "1a", 0.8227, 0, 0.6017], ["Si", "1a", 0.3247, 0, 0.2672], ["Si", "1b", 0.1895, 0.5, 0.7735], ["Si", "1b", 0.6863, 0.5, 0.1059]], "relaxed_in": "r²SCAN", "before_relaxation": {"source": "a calculated one from the Open Quantum Materials Database", "space_group": "Pm", "cell": {"a": 5.184, "b": 3.435, "c": 5.603, "beta": 90.02}, "sites": [["Ni", "1a", 0, 0, 0], ["Ni", "1a", 0.4944, 0, 0.8798], ["Ni", "1b", 0.0225, 0.5, 0.3658], ["Ni", "1b", 0.5061, 0.5, 0.4931], ["Ge", "1a", 0.826, 0, 0.5961], ["Si", "1a", 0.3278, 0, 0.2696], ["Si", "1b", 0.191, 0.5, 0.7758], ["Si", "1b", 0.6873, 0.5, 0.1004]]}}, "values": {"formation_energy_eV_per_atom": -0.413, "energy_above_hull_meV_per_atom": 23, "cohesive_energy_eV_per_atom": 4.97, "band_gap_eV": 0.0, "states_at_fermi_level_per_eV_per_atom": 0.26, "unenhanced_sommerfeld_coefficient_mJ_per_K2_per_mol_of_atoms": 0.62, "density_g_per_cm3": 6.64, "volume_Å3_per_atom": 12.25, "magnetic_order": "none", "dimensions_of_bonding": 3, "is_polar": true, "nearest_neighbours_Å": {"Ni–Si": 2.26, "Ni–Ge": 2.32}, "neighbours": {"Ni1 and Ni2": "5 Si at 2.26 to 2.41 Å, 1 Ge at 2.32 to 2.43 Å and 4 Ni at 2.64 to 2.77 Å", "Ni3": "4 Si (1 at 2.27, 2 at 2.38 and 1 at 2.45 Å), 2 Ge at 2.36 Å and 4 Ni (1 at 2.60, 2 at 2.68 and 1 at 2.76 Å)", "Ni4": "4 Si (1 at 2.27, 2 at 2.30 and 1 at 2.38 Å), 2 Ge at 2.43 Å and 4 Ni (1 at 2.60, 1 at 2.76 and 2 at 2.77 Å)", "Ge": "6 Ni (1 at 2.32, 2 at 2.36 and 3 at 2.43 Å) and 2 Si at 2.71 Å", "Si1": "6 Ni at 2.26 to 2.38 Å and 2 Si at 2.67 Å", "Si2": "6 Ni at 2.27 to 2.45 Å and 2 Ge at 2.71 Å", "Si3": "6 Ni at 2.27 to 2.41 Å and 2 Si at 2.67 Å"}, "shortest_distances_of_other_pairs_Å": {"Ge–Ge": 3.36}, "lowest_mixture_of_other_formulas": [{"formula": "NiSi", "space_group": "Pnma", "share_of_atoms": 0.5, "formation_energy_eV_per_atom": -0.475, "structure_is_from": "the Materials Project"}, {"formula": "Ni2Si", "space_group": "Pnma", "share_of_atoms": 0.375, "formation_energy_eV_per_atom": -0.529, "structure_is_from": "the Materials Project"}, {"formula": "Ge", "share_of_atoms": 0.125}], "energy_above_that_mixture_meV_per_atom": 23}, "notes_on_the_results": {"notes": ["The relaxed crystal is itself among the listed phases, one from OQMD.", "No lower state came from starting with parallel spins."]}, "run_times": {"relaxation_and_ground_state": ["The learned potential PET-OMat, first guess at the structure, which DFT may not use (8 atoms): 8 s on 4 vCPUs (AMD EPYC).", "r²SCAN single point, 4 runs (8 atoms): from 9 s (320 k-points, light settings) to 22 s (320 k-points, spin-polarised, light settings) on 4 vCPUs (AMD EPYC), summing to 59 s.", "r²SCAN single point (8 atoms, 900 k-points): 12 s on 16 vCPUs (AMD EPYC).", "r²SCAN relaxation, 2 runs (8 atoms): 14 s (900 k-points, 6 steps) and 19 s (400 k-points, 9 steps) on 16 vCPUs (AMD EPYC).", "r²SCAN single point with band energies (8 atoms, 450 k-points, bands at 572 k-points): 16 s on 16 vCPUs (AMD EPYC).", "Together these used 21 vCPU-minutes."]}}